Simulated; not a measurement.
{"formula": "BaGe(PO4)2", "space_group": "C2/m", "property": "vacancy", "of": {"defect": "P vacancy", "charge": 0}, "method": {"name": "r²SCAN supercell, relaxed in a fixed cell", "program": "dft", "known_error": "In 25 pure metals the vacancy's energy was 0.3 eV from the measured one on average and up to 1.1 eV off, and five vacancies other than O's in compounds with a gap were 0.2 to 1.1 eV too low; no alloy or metallic compound was checked, and of magnetic compounds only two oxides, whose O vacancies were 0.3 and 0.9 eV too high."}, "notes": ["It is in a supercell of 96 atoms that repeats every 10.6 Å.", "In the compound the chemical potential of P is at most its element's, and wherever it is lower, the vacancy costs less by as much.", "Only the neutral defect was calculated, though in a crystal with a gap a charged one may cost less.", "The remaining notes are on the crystal's structure and ground state.", "The gap in r²SCAN is typically 20 to 30% too narrow, by our tests."], "values": {"formation_energy_with_its_atom_put_in_its_element_eV": 12.91, "the_same_with_no_atom_moved_eV": 16.35, "element_as": "black P (space group Cmce; measured enthalpies usually start from red P or else from white P, which lies higher)", "change_of_net_moment_muB": 1.0}, "structure": {"cell": {"a": 7.978, "b": 5.091, "c": 7.735, "beta": 95.07}, "sites": [["Ba", "2a", 0, 0, 0], ["Ge", "2c", 0, 0, 0.5], ["P", "4i", 0.3694, 0, 0.696], ["O", "4i", 0.2291, 0, 0.5493], ["O", "4i", 0.3174, 0, 0.8794], ["O", "8j", 0.0189, 0.253, 0.3244]], "relaxed_in": "r²SCAN", "starting_structure": "a measured one from the Crystallography Open Database"}, "ground_state": {"method": "r²SCAN", "program": "dft", "energy_above_hull_meV_per_atom": 0, "magnetic_order": "none"}, "notes_on_the_results": {"notes": ["Relaxing moves the nearest atoms: 4 O by between 0.89 Å inwards and 0.17 Å outwards. That counts only the distance from the site, and the whole move is up to 1.57 Å. The distances that shorten by 0.4 Å or more, to under 3.6 Å, are 1 O–O from 2.59 to 1.31 Å, 1 O–O from 2.50 to 1.44 Å, 1 Ba–O from 4.69 to 3.32 Å, 1 Ge–O from 3.38 to 2.87 Å and 1 O–O from 4.40 to 3.47 Å.", "The crystal's gap in r²SCAN is 5.34 eV, and the vacancy leaves 1.0 electrons in it, about 0.6 eV above the valence band, and 4.0 electrons in it, about 1.4 eV above the valence band, and 1.0 empty states in it, about 2.6 eV above the valence band, and 2.0 empty states in it, about 4.6 eV above the valence band.", "A learned potential (PET-OMat) gave DFT its first guess. It also pushed the atoms around this vacancy to look for other minima, and the lowest that it reached in that way led DFT to the form that counts. Such a search can miss a still lower one. Nine further starting structures for DFT had a new bond or two between the vacancy's anions, or one anion moved into the empty site. Those gave no clearly lower form. Also relaxed: the same site from its first guess, 0.29 eV higher (its largest move is O's 1.70 Å, its shortest new contact is O–O at 1.27 Å and its highest filled level lies about 1.0 eV above the valence band); the same site from a starting structure with an anion in the empty site, 0.32 eV higher (its largest move is O's 1.57 Å, its shortest new contact is O–O at 1.33 Å and its highest filled level lies about 1.7 eV above the valence band); the same site from a starting structure with bonded anions, 0.36 eV higher (its largest move is O's 1.61 Å, its shortest new contact is O–O at 1.32 Å and its highest filled level lies about 1.4 eV above the valence band); the same site from the undistorted crystal, 0.56 eV higher; the same site from a starting structure with bonded anions, 0.59 eV higher; the same site from a starting structure with bonded anions, 1.25 eV higher."]}, "run_times": {"this_property": ["The learned potential PET-OMat, relaxations of a supercell with a vacancy (95 atoms, 1 defect position): 2.1 min on 16 vCPUs (Intel Xeon).", "r²SCAN relaxation in a fixed cell, 25 runs (6 k-points): from 37 s (95 atoms, 8 steps) to 2.0 min (95 atoms, spin-polarised, 10 steps) on 16 vCPUs (AMD EPYC), summing to 28 min.", "r²SCAN single point, 24 runs (95 atoms, spin-polarised): from 33 s (6 k-points) to 98 s (16 k-points) on 16 vCPUs (AMD EPYC), summing to 18 min.", "r²SCAN single point, 2 runs (12 atoms): 6 s (48 k-points) and 9 s (128 k-points) on 4 vCPUs (AMD EPYC).", "Together these used 13 vCPU-hours.", "Its runs, timed or not, include those on the perfect crystal, but not any shared ones behind its element's energy."]}}